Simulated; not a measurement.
{"material": "amorphous SiO₂/largely crystalline HfO₂ with an oxide layer of 50% Ba and 50% P", "family": "dipole layers between amorphous silica and largely crystalline hafnia", "design": {"dopant": "P", "codopant": "Ba", "share": 50}, "added_cations_1e14_per_cm2": {"Ba": 3.63, "P": 3.63}, "method": "Learned potentials made this structure. NEP89 quenched the two films, and PET-MAD relaxed them, and then, with every mass set to 25 u, melted the middle of the stack at 5000 K, held it at 3200 K for 4.5 ps, cooled it to 1400 K in 9 ps and then to 100 K, and relaxed it. r²SCAN at 500 eV (PAW, Γ point, dipole correction) then relaxed it for up to 12 steps, towards 0.12 eV/Å. Atoms tagged 0 stayed where the potentials put them, and those tagged 2 moved as one body. The undoped stacks' and crystalline oxides' values were calculated beforehand in the DFT code, with the same PAW files. A threshold shift is the vacuum step of a blank, which is the same stack with a layer of HfO₂, less this stack's. In trials with P alone, no chain of bonds joined the silica to the hafnia in 3 of 16 cells. The shift of such a cell is that of two separate faces with the oxide between them, and not of a bonded gate stack.", "check_against_measurements": "This method missed its check: for six elements, differences between mean shifts were 0.32 V off, where 0.25 was allowed and predicting no change gives 0.44. That supports a large change's direction, and not its size. The other quantities are unchecked. No measured shift was compared for Ba. No measured shift was compared for P.", "limits": "There is no silicon channel, gate metal or fixed charge, and the layer was put at the interface by hand. The potentials have no explicit long-range electrostatics. PET-MAD's energies favour large dipoles more than r²SCAN's do, so it probably exaggerates differences between layers. The slab's free faces can set its gap. The melt's height is fixed by an assumed volume for each oxide, which the added thickness mostly repeats.", "note": "This is one small glass. Its step scatters from glass to glass by 0.6 to 1.2 V, depending on the layer, so only the mean of many is a prediction. A state's shares are as the DFT code divides it among the atoms, and another division would give other shares.", "zero_of_the_shifts": "The blank only adds HfO₂ to HfO₂, which should shift nothing, yet its vacuum step lies 0.26 ± 0.05 V from that of the stack with no layer, for an unknown cause. So the zero of these shifts is unsure by about that much, and those from the blank were mostly more negative than the measured ones.", "threshold_shift_of_all_cells_V": {"mean": -0.84, "standard_error": 0.082, "cells": 128, "mean_from_the_stack_with_no_layer": -0.575}, "r2SCAN": {"vacuum_step_hafnia_less_silica_eV": -0.257, "slab_gap_eV": 4.44, "highest_filled_state_shares": {"Si": 0.0, "O": 0.94, "Hf": 0.06, "P": 0.0, "Ba": 0.0}, "lowest_empty_state_shares": {"Si": 0.01, "O": 0.41, "Hf": 0.58, "P": 0.0, "Ba": 0.0}, "threshold_shift_V": -1.885, "largest_force_left_eV_per_angstrom": 0.108, "dopants": {"Ba": {"effective_coordination_number": 5.93, "oxygen_bond_angstrom": 2.731, "share_of_its_oxygens_on_Si": 0.4, "share_of_its_oxygens_on_Hf": 0.5}, "P": {"effective_coordination_number": 3.95, "oxygen_bond_angstrom": 1.533, "share_of_its_oxygens_on_Si": 0.19, "share_of_its_oxygens_on_Hf": 0.56}}, "Si_O_Si_bridges": 43, "oxygens_on_one_Si": 10, "O_O_bonds": 0}, "structure_from_the_learned_potentials": {"cell_angstrom": [10.5, 10.5, 30.0], "elements": "Si Si O O O Si O Si Si O O Si O O Si O O O O O O Si O O Si Si Si Si O O O Si O O O O Si O Si O O O O O Si O O O Si O O Si O Si O O Si O O O Si O Si O O O O O Si O Si O Hf O Hf O O O O O O O O O Hf Hf Hf Hf O O O O O O O Hf Hf Hf O O O O O Hf Hf O O O O Hf O Hf O O O Hf O Hf Hf O Hf O O Hf O O O O Hf Hf Hf O Hf O O O O O Hf O Hf O O O O O O O O O O O O P O P Ba O Ba P Ba O O O P Ba", "tags": "1101001110111000010010110100001001100010000000110111110001011111001110111111111111212121212221121122212222212222121221221212122121211121211112221111111111111111111111", "positions_angstrom": [[1.816, 6.311, 14.256], [5.759, 7.534, 9.532], [6.332, 1.3, 5.229], [3.688, 4.714, 12.345], [5.314, 8.679, 8.437], [4.929, 1.329, 6.083], [4.557, 1.762, 11.401], [8.333, 3.396, 10.563], [9.583, 9.998, 12.94], [9.841, 3.925, 6.956], [6.941, 2.687, 11.001], [7.383, 0.742, 14.359], [1.207, 3.724, 11.547], [1.359, 10.039, 5.476], [8.41, 9.022, 7.423], [3.289, 8.158, 5.656], [5.456, 6.79, 6.452], [8.458, 4.568, 11.676], [3.045, 9.826, 7.669], [9.927, 9.384, 6.994], [4.542, 6.63, 10.074], [8.284, 3.799, 7.418], [1.895, 1.443, 10.553], [9.587, 2.348, 10.838], [10.483, 0.13, 6.121], [9.486, 7.296, 14.521], [7.74, 1.018, 6.004], [6.879, 6.454, 7.147], [4.402, 2.863, 6.163], [0.426, 1.409, 6.991], [8.873, 0.763, 13.668], [3.821, 6.833, 6.435], [3.861, 0.31, 5.393], [6.878, 4.737, 14.005], [2.94, 2.916, 16.27], [8.003, 7.577, 6.818], [0.567, 2.962, 7.382], [3.082, 6.84, 7.914], [0.706, 2.594, 10.54], [7.867, 2.301, 6.99], [8.279, 9.181, 9.015], [9.19, 0.723, 5.25], [6.716, 6.516, 8.766], [3.444, 5.372, 5.809], [4.472, 10.071, 8.442], [1.948, 3.514, 6.808], [7.132, 9.821, 15.025], [3.979, 10.323, 9.941], [2.856, 9.693, 6.039], [0.452, 6.809, 14.956], [7.235, 2.017, 15.346], [3.457, 5.82, 9.12], [6.592, 8.169, 10.79], [8.37, 4.896, 13.278], [8.104, 3.951, 9.01], [0.556, 2.949, 9.001], [3.469, 4.04, 6.758], [0.581, 10.497, 12.556], [7.447, 10.14, 6.785], [9.667, 8.801, 13.965], [6.16, 1.394, 11.496], [3.014, 10.352, 12.33], [2.245, 4.975, 11.713], [8.802, 6.469, 13.287], [3.98, 4.497, 8.264], [5.157, 0.792, 7.617], [2.281, 5.507, 10.148], [6.678, 0.198, 10.546], [3.29, 0.788, 11.01], [7.414, 4.981, 6.722], [7.652, 9.404, 10.484], [8.799, 9.544, 11.593], [7.481, 6.857, 20.414], [5.741, 1.779, 18.032], [7.879, 1.225, 20.739], [2.504, 5.689, 20.599], [2.373, 8.097, 21.123], [7.835, 2.478, 19.156], [9.427, 2.74, 21.09], [0.473, 8.264, 18.964], [3.921, 3.144, 19.307], [9.414, 0.109, 21.04], [2.337, 9.629, 24.762], [5.86, 2.44, 21.016], [2.335, 2.944, 23.237], [5.429, 6.26, 17.658], [5.834, 8.193, 23.242], [0.54, 1.216, 20.611], [4.085, 6.79, 22.756], [6.821, 10.478, 19.543], [9.336, 9.625, 24.767], [7.585, 9.312, 22.95], [2.334, 1.568, 24.709], [9.296, 3.662, 17.17], [6.541, 4.479, 17.359], [4.087, 0.279, 24.334], [3.798, 1.542, 20.66], [9.369, 3.821, 19.217], [2.336, 6.819, 24.712], [0.585, 9.312, 22.946], [0.588, 6.791, 22.755], [2.269, 0.331, 20.74], [0.585, 4.062, 22.944], [5.835, 2.945, 23.237], [7.586, 0.278, 24.335], [2.333, 4.377, 24.763], [7.584, 6.792, 22.756], [7.062, 7.332, 18.446], [4.084, 1.541, 22.753], [7.586, 5.528, 24.335], [0.588, 1.54, 22.751], [9.336, 2.944, 23.236], [0.661, 2.726, 19.074], [5.837, 4.373, 24.766], [3.987, 7.369, 18.532], [4.085, 5.528, 24.337], [7.587, 1.54, 22.752], [7.837, 3.828, 15.876], [0.586, 5.528, 24.334], [9.336, 6.815, 24.709], [2.114, 4.106, 19.515], [4.086, 4.063, 22.948], [9.258, 7.596, 21.016], [9.336, 8.194, 23.241], [5.318, 5.48, 19.692], [4.089, 9.315, 22.945], [9.336, 1.564, 24.705], [4.195, 5.12, 16.301], [2.337, 8.195, 23.239], [6.048, 3.549, 19.235], [0.586, 0.279, 24.333], [5.836, 7.848, 21.1], [4.026, 7.035, 20.507], [8.988, 9.28, 17.698], [5.835, 9.622, 24.771], [2.214, 2.831, 21.157], [9.336, 4.375, 24.764], [0.819, 9.526, 16.825], [7.352, 8.577, 16.706], [5.741, 7.448, 16.095], [0.692, 7.039, 20.573], [5.837, 1.563, 24.704], [7.586, 4.063, 22.947], [5.833, 6.814, 24.712], [4.37, 0.124, 19.272], [0.127, 0.302, 18.754], [9.224, 4.052, 14.364], [6.339, 1.056, 13.086], [7.81, 4.946, 19.971], [1.466, 6.025, 12.69], [8.48, 7.209, 15.753], [2.012, 10.126, 14.64], [2.06, 4.88, 17.587], [2.829, 4.429, 16.355], [5.784, 9.861, 17.364], [1.905, 0.359, 13.358], [4.405, 2.991, 14.008], [2.08, 4.834, 15.027], [3.281, 8.892, 16.534], [10.477, 9.427, 18.078], [0.578, 1.731, 16.316], [2.035, 1.849, 13.505], [3.079, 7.237, 14.479], [0.196, 5.293, 19.704], [5.708, 0.34, 18.53], [5.331, 6.855, 13.466]]}, "structure_after_r2SCAN": {"cell_angstrom": [10.5, 10.5, 30.0], "elements": "Si Si O O O Si O Si Si O O Si O O Si O O O O O O Si O O Si Si Si Si O O O Si O O O O Si O Si O O O O O Si O O O Si O O Si O Si O O Si O O O Si O Si O O O O O Si O Si O Hf O Hf O O O O O O O O O Hf Hf Hf Hf O O O O O O O Hf Hf Hf O O O O O Hf Hf O O O O Hf O Hf O O O Hf O Hf Hf O Hf O O Hf O O O O Hf Hf Hf O Hf O O O O O Hf O Hf O O O O O O O O O O O O P O P Ba O Ba P Ba O O O P Ba", "tags": "1101001110111000010010110100001001100010000000110111110001011111001110111111111111212121212221121122212222212222121221221212122121211121211112221111111111111111111111", "positions_angstrom": [[1.433, 6.31, 14.124], [5.744, 7.527, 9.529], [6.332, 1.3, 5.229], [3.496, 4.839, 12.345], [5.314, 8.679, 8.437], [4.929, 1.329, 6.083], [4.42, 1.766, 11.297], [8.249, 3.396, 10.557], [9.419, 10.084, 12.926], [9.841, 3.925, 6.956], [6.839, 2.684, 10.923], [7.147, 0.739, 14.262], [1.116, 3.736, 11.486], [1.359, 10.039, 5.476], [8.41, 9.022, 7.423], [3.289, 8.158, 5.656], [5.456, 6.79, 6.452], [8.3, 4.593, 11.634], [3.045, 9.826, 7.669], [9.927, 9.384, 6.994], [4.526, 6.617, 10.066], [8.284, 3.799, 7.418], [1.772, 1.382, 10.515], [9.502, 2.351, 10.824], [10.483, 0.13, 6.121], [9.129, 7.354, 14.448], [7.74, 1.018, 6.004], [6.879, 6.454, 7.147], [4.402, 2.863, 6.163], [0.426, 1.409, 6.991], [8.712, 0.807, 13.739], [3.821, 6.833, 6.435], [3.861, 0.31, 5.393], [6.517, 4.761, 13.84], [2.453, 2.837, 16.042], [8.003, 7.577, 6.818], [0.567, 2.962, 7.382], [3.082, 6.84, 7.914], [0.622, 2.568, 10.533], [7.867, 2.301, 6.99], [8.279, 9.181, 9.015], [9.19, 0.723, 5.25], [6.716, 6.516, 8.766], [3.444, 5.372, 5.809], [4.472, 10.071, 8.442], [1.948, 3.514, 6.808], [6.864, 9.832, 14.928], [3.887, 10.266, 9.93], [2.856, 9.693, 6.039], [0.052, 6.726, 14.836], [6.863, 2.038, 15.18], [3.435, 5.814, 9.117], [6.545, 8.206, 10.774], [8.038, 4.967, 13.202], [8.104, 3.951, 9.01], [0.556, 2.949, 9.001], [3.469, 4.04, 6.758], [0.423, 10.56, 12.552], [7.447, 10.14, 6.785], [9.453, 8.801, 13.824], [6.023, 1.393, 11.356], [2.869, 10.322, 12.316], [2.073, 5.033, 11.653], [8.38, 6.56, 13.224], [3.98, 4.497, 8.264], [5.157, 0.792, 7.617], [2.207, 5.535, 10.084], [6.524, 0.227, 10.341], [3.171, 0.744, 10.98], [7.414, 4.981, 6.722], [7.552, 9.47, 10.425], [8.638, 9.76, 11.549], [6.898, 6.744, 20.231], [5.173, 1.787, 17.698], [7.25, 1.107, 20.48], [1.925, 5.578, 20.354], [1.781, 7.983, 20.866], [7.248, 2.362, 18.916], [8.834, 2.599, 20.866], [-0.072, 8.068, 18.618], [3.353, 3.104, 19.069], [8.808, -0.007, 20.621], [1.743, 9.506, 24.518], [5.266, 2.377, 20.776], [1.741, 2.821, 22.992], [4.925, 6.222, 17.458], [5.24, 8.07, 22.998], [-0.019, 1.076, 20.374], [3.491, 6.667, 22.512], [5.976, 10.483, 19.357], [8.742, 9.502, 24.522], [6.99, 9.189, 22.705], [1.74, 1.445, 24.464], [8.822, 3.593, 17.03], [6.073, 4.465, 17.164], [3.493, 0.156, 24.089], [3.213, 1.463, 20.407], [8.792, 3.707, 19.067], [1.741, 6.696, 24.467], [-0.009, 9.189, 22.702], [-0.006, 6.668, 22.511], [1.728, 0.23, 20.604], [-0.009, 3.939, 22.699], [5.241, 2.822, 22.992], [6.992, 0.155, 24.09], [1.739, 4.254, 24.519], [6.99, 6.669, 22.511], [6.53, 7.283, 18.282], [3.49, 1.418, 22.508], [6.992, 5.405, 24.091], [-0.006, 1.417, 22.506], [8.741, 2.821, 22.992], [0.08, 2.59, 18.862], [5.242, 4.25, 24.521], [3.456, 7.278, 18.336], [3.491, 5.405, 24.093], [6.992, 1.417, 22.508], [7.418, 3.852, 15.738], [-0.008, 5.405, 24.09], [8.742, 6.692, 24.465], [1.526, 4.005, 19.27], [3.492, 3.94, 22.704], [8.687, 7.496, 20.771], [8.741, 8.071, 22.996], [4.786, 5.412, 19.487], [3.494, 9.192, 22.701], [8.741, 1.441, 24.461], [3.705, 5.024, 16.177], [1.742, 8.072, 22.995], [5.476, 3.482, 19.003], [-0.008, 0.156, 24.088], [5.249, 7.764, 20.876], [3.453, 6.912, 20.301], [8.348, 9.337, 17.794], [5.241, 9.499, 24.526], [1.643, 2.728, 20.903], [8.742, 4.252, 24.519], [-0.042, 9.351, 16.436], [6.853, 8.573, 16.598], [5.325, 7.388, 15.91], [0.113, 6.928, 20.322], [5.242, 1.44, 24.459], [6.992, 3.94, 22.702], [5.238, 6.691, 24.467], [3.59, 0.205, 18.77], [-0.099, 0.098, 18.495], [8.874, 4.149, 14.313], [6.208, 0.96, 12.91], [7.239, 4.835, 19.784], [1.192, 6.093, 12.524], [8.138, 7.339, 15.695], [1.829, 10.366, 14.654], [1.491, 4.772, 17.334], [2.333, 4.34, 16.142], [5.197, 9.849, 17.068], [1.765, 0.455, 13.295], [4.212, 3.006, 13.969], [1.684, 4.788, 14.786], [2.526, 8.82, 16.572], [9.889, 9.3, 17.84], [0.075, 1.674, 16.209], [1.946, 1.935, 13.259], [2.651, 7.267, 14.439], [-0.367, 5.17, 19.48], [5.017, 0.359, 18.195], [4.929, 6.933, 13.36]]}, "run_times": ["melt and quench of 2 cells with the learned potential PET-MAD, 64 runs (166 atoms): 2,567 to 7,205 s each on 4 vCPUs (AMD EPYC, Intel Xeon).", "r²SCAN relaxation, 128 runs (166 atoms): 124 to 1,775 s each on 16 vCPUs (AMD EPYC, Intel Xeon).", "HSE06 single point, 4 runs (166 atoms): 391 to 830 s each on 16 vCPUs (AMD EPYC)."]}